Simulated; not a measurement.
{"formula": "Mg3CdTe4", "space_group": "P-43m", "property": "point defect", "of": {"defect": "F on Te's site"}, "method": {"name": "HSE06 supercell at one k-point, with the atoms relaxed from where r²SCAN+rVV10 left them after a search in PBEsol, and corrected for its size, with r²SCAN+rVV10's changes of energy in a larger supercell of 96 atoms", "program": "VASP 6.6.1, with our DFT code for the band gap and the permittivities, and pydefect 0.10.1 for the correction", "known_error": "Twenty donors' levels were 0.13 eV from measured ones on average, but the eight deeper than 0.1 eV were 0.3 off and the worst 1.2; those tests had no larger supercell and no relaxation in the hybrid."}, "notes": ["Charges from +1 to −1 were calculated, in a supercell of 48 atoms whose images lie 11.2 Å apart. There, at one mean-value k-point, away from Γ, VASP relaxed eleven defect structures with PBEsol, and then, with r²SCAN+rVV10, the best at each charge that the defect held. A relaxation stops, often at its first step in the second functional, once it is predicted to gain under 4 meV more in the first or 8 meV in the second, and that gain is counted. One that runs out of steps may have up to 50 meV left. The size correction (after Kumagai and Oba) uses a static permittivity of 7.9.", "Only the nearest neighbours are listed, so longer bonds may be left out.", "The remaining notes are on the crystal's structure and ground state.", "The gap in r²SCAN+rVV10 is typically 20 to 30% too narrow, by our tests.", "With spin–orbit coupling a gap in r²SCAN+rVV10 is usually too narrow, so it needn't be nearer the real one than the gap without."], "caution": "Some of these results are doubtful; see the notes after them.", "structure": {"cell": {"a": 6.458}, "sites": [["Mg", "3c", 0, 0.5, 0.5], ["Cd", "1a", 0, 0, 0], ["Te", "4e", 0.253, 0.253, 0.253]], "relaxed_in": "r²SCAN+rVV10", "starting_structure": "an ordered model of a disordered alloy, made by putting other elements into a structure from the Materials Project or the Crystallography Open Database and relaxing it with the learned potential PET-OMat"}, "values": {"host_band_gap_eV": 2.75, "stable_charges": [1, -1], "transition_levels": [{"charges": "+1/-1", "above_valence_band_eV": 1.97, "below_conduction_band_eV": 0.79}]}, "ground_state": {"method": "r²SCAN+rVV10", "program": "our DFT code", "energy_above_hull_meV_per_atom": 2, "magnetic_order": "none"}, "notes_on_the_results": {"notes": ["VASP then relaxed the perfect cell and four of the defect's structures in HSE06, on the same lattice but without dispersion forces. The perfect cell's atoms hardly moved. The valence-band top is the perfect cell's highest level, moved by r²SCAN's step from its k-point to the true top, and the gap of 2.8 eV is HSE06's by our DFT code. These values leave out spin–orbit coupling, which narrows the ground state's gap by 0.26 eV.", "With r²SCAN+rVV10, VASP also relaxed the states that are stable or nearly so in a larger supercell, of 96 atoms whose images lie 15.8 Å apart, and corrected them likewise. That changed their energies by +0.03 eV at +1, +0.01 eV at 0 and −0.01 eV at −1. HSE06 wasn't run in that cell, and its energies at those charges are given the same changes.", "As the Fermi level rises through the gap, the defect's charge goes from +1 to −1. (+1/−1) lies 1.97 eV above the valence-band top and 0.79 eV below the conduction-band bottom. It takes more than one electron at once (negative U), and there the charge 0 lies 0.33 eV higher.", "Counting from the valence-band top, the study from r²SCAN+rVV10's energies, in the same gap, has (+1/−1) at 1.81 eV.", "At a charge of +1, it has 2 Mg at 1.92 Å, where Te had 3 Mg at 2.79 Å and 1 Cd at 2.83 Å (of which 1 Mg is now 4.26 Å away and 1 Cd is now 4.29 Å away), and lies 1.1 Å off the site, and one Mg atom has moved 0.7 Å away from the defect's site. At a charge of −1, it has 2 Mg at 1.90 Å, where Te had 3 Mg at 2.79 Å and 1 Cd at 2.83 Å (of which 1 Mg is now 3.71 Å away and 1 Cd is now 3.29 Å away), and lies 1.5 Å off the site, and one Cd atom has moved 1.2 Å towards the defect's site.", "The defect's own relaxation in HSE06 gained 0.01 eV at +1, 0.01 eV at 0 and 0.01 eV at −1.", "The following capture's numbers are only for information, and aren't settled, since one of its two states isn't counted as stable. At a charge of −1 the defect can capture a hole from the valence-band top, which frees 1.64 eV. The atoms then move, by 8.6 amu^½ Å in mass-weighted distance, and give 0.75 eV to phonons, so the emission peaks at 0.90 eV. Of that relaxation, 0.08 eV is the correction for the cell's size, mostly for the ions' polarisation beyond it. The motion and its forces are only those within the cell. By the forces that set off that motion, the phonons' mean energy is 20 meV, and so the Huang–Rhys factor is 38. That makes the band 0.29 eV wide at half its height in the cold, and 0.47 eV at 300 K. The two states' parabolas cross 0.27 eV up, which is the classical barrier to capture without light. Any error in HSE06's gap passes into these energies. This capture is at the level (0/−1), 1.64 eV above the valence-band top and 1.11 eV below the conduction-band bottom. That isn't among the levels above, since the state at a charge of 0 misses being stable by 0.33 eV where it comes nearest. In that state, with one unpaired electron and 37% of the atoms' spin on one Cd, it has 2 Mg at 1.92 Å, where Te had 3 Mg at 2.79 Å and 1 Cd at 2.83 Å (of which 1 Mg is now 3.63 Å away and 1 Cd is now 3.54 Å away), and lies 1.2 Å off the site.", "HSE06 often makes so wide a gap too narrow, by a few tenths of an eV or, in the widest, by over 2 eV, so levels may lie further from one edge or both than is given, and one just inside the true gap may be missed."]}, "run_times": {"this_property": ["Our DFT code, r²SCAN single point, 2 runs (8 atoms): 12 s (32 k-points) and 12 s (128 k-points) on 4 vCPUs (Intel Xeon).", "Our DFT code, r²SCAN single point with band energies, 3 runs (8 atoms): from 7 s (5×5×5 k-mesh, bands at 4 k-points) to 13 s (32 k-points, bands at 19 k-points) on 4 vCPUs (Intel Xeon), summing to 28 s.", "Our DFT code, HSE06 single point (8 atoms, 32 k-points): 16 s on 16 vCPUs (AMD EPYC).", "Our DFT code, r²SCAN DFPT Γ-point phonons, permittivity and Born charges with their ground state (8 atoms, 54 k-points, further k-points of its own for the field's response): 99 s on 4 vCPUs (Intel Xeon 6975P-C).", "pydefect, finite-size charge corrections, 17 runs: 2 to 4 s each on 4 vCPUs, summing to 45 s.", "Its runs, timed or not, include those on the perfect crystal, and the semilocal search for the defect's structures."]}}